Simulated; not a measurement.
{"step": "SiHCl3* → SiCl3* + H*", "covered_by": "CO*, 6 in the cell, or 5.7 a nm²", "face": "δ-Ni₂Si(100)", "about": "Part of a network of reactions for the thermal atomic layer deposition of Ni2Si on itself. The slab was cut from the crystal at rev-vdW-DF2's lattice (a = 5.016, b = 3.715, c = 7.040 Å), and is 6.9 Å thick, with its lowest 44% of atoms held and Ni outermost. In rev-vdW-DF2 it had the lowest surface energy, by only 1 to 3%, of 57 endings of 9 low-index faces that aren't polar, each in its smallest cell, at chemical potentials midway between those of the film's equilibria with its two neighbouring solids. In rev-vdW-DF2's tests of this slab with Cl, CO and an adatom, a finer k-mesh than the energies' moved an energy of adsorption by up to 0.007 eV (0.5%), a wider cell (where the site was the same) by 0.009 eV (0.7%), and more held layers by 0.07 eV (5.0%), where the percentages are of those energies' mean size. The film is taken to be this form of the crystal, though it may grow in another, or be amorphous.", "method": "Plane-wave PAW DFT in our DFT code. rev-vdW-DF2 made the structures and vibrations, from starts that learned potentials proposed, and r²SCAN+rVV10, optB88-vdW and RPBE are single points on those structures. optB88-vdW is close kin to rev-vdW-DF2, so their agreement shows little. RPBE has no dispersion, so it binds large fragments too weakly, to the slab and to each other. A star marks what is adsorbed. Energies are electronic, with no zero-point energy unless they say so. PET-MAD ran with D3 dispersion. The slab is Ni48Si24, with its lowest 32 atoms held, in a cell of 1.05 nm² by 25 Å, with a dipole correction. Its k-mesh is 2×2 shifted for structures and 3×3 for energies, which are extrapolated from a Gaussian smearing of 0.2 eV. Each energy had a search for lower electronic states. rev-vdW-DF2's also tested for a magnet, and the other methods have spin only where it found one. In a bond or a structure the slab's atoms are marked (s) and the layer's (l), and z is from the slab's highest atom under the layer alone. Atoms count as bonded within 1.22 times the sum of their covalent radii plus 0.1 Å, and hollows of different stacking aren't told apart. Wavenumbers are with the slab held still, so by the reduced mass the stretch of a bond to one of its atoms is too low, by up to about half where that atom is much the lighter. The layer is held still too, so the stretch of a heavy atom's bond to one of its light atoms can be several times too low. The layer's copies are spectators, and whatever the equation names is added to them. Every structure has that same count, which stay whole on the slab but are arranged anew, and its energy is taken against the layer alone, as its own search arranged it, which needn't be the lowest way. What is added can squeeze the spectators into the rest of a small cell, which can cost more than on a wide face at this coverage. Only a metal atom that is added, bare or in a complex, may bond to spectators, and not if one of its ligands is their like. Any other bond to one counts as another species, and so as another step. Whether such a layer would form, or last at a process's temperature, isn't tested here. Each reactant and product is at its lowest found, in a cell of its own with the whole layer. But SiHCl3* was sought by landing the free molecule, so a lower form may lie behind a barrier. A path may pass through such a form, and the values still count from the given one.", "the_layer_alone_in_rev-vdW-DF2": {"copies_by_their_bonds": {"C to 1 Ni": 6}}, "search": "The learned potential PET-MAD began 18 scans and 40 guesses with the bonds half made, tried tops in 96 further arrangements of the spectators, and refined the lowest. DFT tried 3 of its lowest paths, and a lower one may exist. Moves between sites, of the spectators too, are taken to be faster than the step.", "known_errors": ["Against 15 barriers of small molecules on Ru, Rh, Ir and NiAl, derived from measurements (three are those of functionals that match molecular beams, one of them RPBE), the mean absolute error was 0.41 eV (46% of the mean size) in rev-vdW-DF2, 0.50 (55%) in r²SCAN+rVV10, 0.35 (39%) in optB88-vdW and 0.16 (18%) in RPBE. On average rev-vdW-DF2 put the 7 from the gas 0.56 eV (77%) too low, the 5 splittings on the surface 0.29 eV (31%) too low and the 3 recombinations 0.28 eV (22%) too high. In rev-vdW-DF2, 29 differences between them of over 0.2 eV (0.87 on average) were 58% off, and 86% had the right sign. So rev-vdW-DF2 missed our pass mark (0.2 eV and 25%, with differences under 50% off and 85% right in sign). RPBE met it. Trends between faces are barely tested. No measured case had a halogen, a precursor or a large ligand, or was on Mo or a silicide.", "That check is of clean faces. Among spectators only two values were checked, water's binding among O on Ru and CO's barrier to burning among O on Rh (with 0.44 of a layer, against the measured 0.5), and the mean absolute error was 0.18 eV (20% of the mean size) in rev-vdW-DF2, 0.33 (37%) in r²SCAN+rVV10, 0.18 (21%) in optB88-vdW and 0.27 (30%) in RPBE. These are too few for a pass.", "A lower arrangement may exist. A fragment that is no step's reactant has seldom had such a start.", "Of 161 random states and tops on covered faces, a search twice as long from another seed found one lower by over 0.1 eV for 29 (18%), by 1.12 eV at most, and only a higher one for 25. It found one for 1 of the 2 that had none.", "In 14 random cases with no spin in the narrower cells, VASP's r²SCAN+rVV10 gave the saddles' heights over their two ends within 0.008 eV of this program's on average (1.0% of their mean size), and 0.04 eV at worst."], "outcome": "The top is a saddle that was converged on DFT's forces, with a negative curvature along its mode. DFT relaxations from its two sides gave the structures before and after it. Those could stop at 0.05 eV/Å, so either may be a shelf and no true minimum.", "top_above_the_reactants_eV": {"covered": {"rev-vdW-DF2": 0.15, "r²SCAN+rVV10": 0.2, "optB88-vdW": 0.15, "RPBE": 0.09, "range": "0.11 eV, 75% of their mean size (0.05 eV without RPBE)"}, "clean": {"rev-vdW-DF2": 0.04, "r²SCAN+rVV10": 0.06, "optB88-vdW": 0.03, "RPBE": 0.06}}, "top_above_the_free_molecule_eV": {"covered": {"rev-vdW-DF2": -0.46, "r²SCAN+rVV10": -0.59, "optB88-vdW": -0.54, "RPBE": 0.91, "range": "1.50 eV, 240% of their mean size (0.13 eV without RPBE)", "signs": "differ, but only by RPBE's"}, "clean": {"rev-vdW-DF2": -1.53, "r²SCAN+rVV10": -1.75, "optB88-vdW": -1.48, "RPBE": -0.56}}, "rise_of_the_top_from_the_clean_face_eV": {"rev-vdW-DF2": 1.07, "r²SCAN+rVV10": 1.16, "optB88-vdW": 0.94, "RPBE": 1.47, "range": "0.53 eV, 46% of their mean size (0.22 eV without RPBE)", "signs": "agree"}, "entrance": "PET-MAD pressed the molecule through the layer onto the slab and lifted it off in several ways, and DFT relaxed only the highest point of the lowest one or two, with the height of its centre held and springs that keep its bonds from stretching far, which can raise it. A point whose layer then moved by over 0.8 Å is passed over, so the easiest way in may be lower. It lay 5.5 Å from the slab, and at -0.13 eV against the free molecule in rev-vdW-DF2. So no clear barrier over the gas was seen, but the potential may hide one further in. The layer moved by up to 0.3 Å in that relaxation, so a point further in may lie higher.", "rates": {"about": "By transition-state theory, at kT/h over the highest in free energy of the top and the two sides, with no tunnelling, diffusion or count of equivalent paths. Where two fragments meet, a constant is per site, and is to be multiplied by both coverages. The adsorbate's atoms vibrate harmonically on a rigid slab, with imaginary modes and those under 50 cm⁻¹ raised to that, which understates the entropy of what is loosely bound. They leave out the layer's own vibrations and the entropy of its arrangements. The products apart have no energy here, so no rise to them is counted.", "°C": [200, 300, 400], "forward": {"rev-vdW-DF2_zero_point_change_to_the_top_eV": -0.06, "rev-vdW-DF2_prefactor_over_the_top_at_300_°C_per_s": "1.3e+13", "log10_rate_constant_per_s": {"rev-vdW-DF2": [12.1, 12.4, 12.5], "r²SCAN+rVV10": [11.6, 11.9, 12.2], "optB88-vdW": [12.1, 12.4, 12.5], "RPBE": [12.7, 12.9, 13.0], "range": [1.1, 1.0, 0.8], "range_without_RPBE": [0.5, 0.5, 0.3]}}, "from_the_gas": {"about": "Of an ideal gas that is trapped at every collision, and then either leaves or takes this step, on 15 sites a nm². It assumes a free way to where the path begins, which may be a ready hole in the layer, so the real chance may be orders of magnitude lower.", "collisions_per_site_and_s_at_10_Pa": [6900.0, 6300.0, 5800.0], "log10_chance_per_collision_if_the_way_in_is_free": {"rev-vdW-DF2": [0.0, -0.1, -0.3], "r²SCAN+rVV10": [0.0, 0.0, 0.0], "optB88-vdW": [0.0, 0.0, -0.1], "RPBE": [-13.2, -11.4, -10.1], "range": [13.2, 11.4, 10.1], "range_without_RPBE": [0.0, 0.1, 0.3]}}}, "in_rev-vdW-DF2": {"apart": {"SiHCl3*": "Si to 1 Ni; H to 1 Ni", "H*": "H to 1 Ni and 1 Si"}, "along_the_path": {"before": {"eV_against_the_top_on_the_structures_mesh": -0.04, "parting_Si2–H3_Å": 1.79, "bonded": "Si to 1 Ni; H to 1 Ni"}, "top": {"eV_against_the_top_on_the_structures_mesh": 0.0, "parting_Si2–H3_Å": 2.2, "bonded": "Si to 1 Ni; H to 1 Ni"}, "after": {"eV_against_the_top_on_the_structures_mesh": -0.06, "parting_Si2–H3_Å": 2.81, "bonded": "Si to 1 Ni; H to 2 Ni"}}, "at_the_top": {"bonds_to_the_slab_Å": {"Si2–Ni(s)": [2.23], "H3–Ni(s)": [1.5]}, "own_bonds_Å": {"Cl1–Si2": 2.08, "Si2–Cl4": 2.09, "Si2–Cl5": 2.09}, "bader_charge_e": -0.12, "bader_charges_e": {"Cl1": -0.71, "Si2": 2.14, "H3": -0.11, "Cl4": -0.71, "Cl5": -0.73}, "work_function_eV": {"the_layer_alone": 5.7, "with_it": 6.01}, "wavenumbers_cm-1": "335i 31 42 78 98 114 120 175 188 262 279 463 503 512 1795", "to_the_nearest_spectators_Å": ["Cl4–C(l) 3.15", "Cl1–C(l) 3.24", "Cl5–O(l) 3.48"], "structure_Å": "Cl1 0.00 0.00 3.35; Si2 0.95 -1.42 2.18; H3 -0.39 -0.67 0.60; Cl4 2.81 -1.56 3.10; Cl5 -0.02 -3.23 2.60; Ni(s) 0.94 -1.01 -0.01; C(l) 3.59 -4.25 1.66; C(l) -2.34 1.48 1.67; O(l) 0.81 -6.61 2.56"}}, "notes": ["In RPBE the reactant lies above the free molecule at this structure, so barriers and rates from that state mean little there."], "doubts": ["Some of these results are doubtful; see the notes after them."], "notes_on_the_results": {"doubts": ["On PET-MAD 8 of 56 starts of SiHCl3* broke up, so it may split where it reaches the slab, as most of those starts put it in a ready hole in the layer. Its state is only the lowest that stayed whole.", "In rev-vdW-DF2 3 of 5 starts of SiHCl3* on the clean face didn't stay as they were. The lowest of those became SiCl3* + H*, 0.17 eV below the given state, which may be short-lived.", "On PET-MAD 28 of 112 starts of SiHCl3* on the clean face broke up, so it may split as it lands. Its state is only the lowest that stayed whole."]}, "run_times": ["a search for a fragment's layers with the learned potential PET-MAD (112 atoms): 4,357 s on 16 vCPUs (AMD EPYC).", "anneals by molecular dynamics, and relaxations with a learned potential, and not DFT (84 atoms): 110 s on one shared H100.", "relaxations with a learned potential, and not DFT (84 atoms): 2 s on one shared H100.", "rev-vdW-DF2 relaxation of a slab in our DFT code, 5 runs (84 atoms): 111 to 246 s each on 16 vCPUs (AMD EPYC).", "rev-vdW-DF2 single point on a slab in our DFT code, with a search for lower electronic states, 4 runs (84 to 89 atoms): 28 to 431 s each on 16 vCPUs (AMD EPYC).", "a search for a fragment's poses with the learned potential PET-MAD (77 atoms): 508 s on 16 vCPUs (AMD EPYC).", "a search for a step's saddles with the learned potential PET-MAD, 2 runs (77 to 89 atoms): 777 to 2,302 s each on 16 vCPUs (AMD EPYC, Intel Xeon).", "a search for a fragment's poses among spectators with the learned potential PET-MAD (89 atoms): 879 s on 16 vCPUs (Intel Xeon).", "rev-vdW-DF2 search for a saddle and its ends in our DFT code, with the learned potential PET-MAD choosing the steps (89 atoms): 962 s on 16 vCPUs (Intel Xeon).", "r²SCAN+rVV10 single point on a slab in our DFT code, with a search for lower electronic states, 2 runs (84 to 89 atoms): 256 to 1,400 s each on 16 vCPUs (Intel Xeon).", "optB88-vdW single point on a slab in our DFT code, with a search for lower electronic states, 2 runs (84 to 89 atoms): 115 to 178 s each on 16 vCPUs (Intel Xeon).", "RPBE single point on a slab in our DFT code, with a search for lower electronic states, 2 runs (84 to 89 atoms): 32 to 226 s each on 16 vCPUs (AMD EPYC, Intel Xeon).", "rev-vdW-DF2 force constants of an adsorbate by finite differences in our DFT code (89 atoms): 568 s on 16 vCPUs (Intel Xeon)."]}